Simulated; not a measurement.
{"formula": "BaPtGa2", "space_group": "Cmcm", "property": "orbital make-up of the electronic states", "method": {"name": "r²SCAN, with Löwdin's projections of the states", "program": "our DFT code", "known_error": "In our tests on 61 crystals, our DFT code and VASP agreed within 0.05 eV on a centre and 1 point on a share nine times in ten, but another choice of orbitals often changes a share by 10 to 60% of itself, and typically moves a centre by 0.1 eV, or by 0.3 for an early metal's d and 0.7 for a metal's p."}, "notes": ["Our DFT code projects the states on free atoms' orbitals, made orthogonal by Löwdin's method, and our own script averages over energy, so counts and shares are approximate.", "A shell's centre is the mean energy of the middle 80% of its filled states, over all its element's atoms, and its marks are the means around their 10% and 90% points. Its count includes its share of the bonds, so a formally empty shell has one too.", "Energies are from the Fermi level, and states are counted down to −12 eV, or −17 for Ba 5p, Ga 4s and Ga 4p. A shell may have gaps between its marks, so its centre is a mean and needn't be a level. Weight in a distant band can pull a mark far out, and the centre too.", "Densities of states are of both spins, and are converged to about 5%, except beside narrow peaks and in dips. Those at the Fermi level are averaged over about 0.1 eV, so beside a steep edge they take in its tail.", "The rest of the states lies in shells that aren't named, such as most elements' outer s, or in no orbital, as between the atoms. Most metals' empty p shells aren't projected on, so their neighbours' counts and shares take in part of that weight.", "The empty d shell of Ba is projected on for the shares, and not for the counts.", "The d shell of Ba is wide enough to take in part of the neighbours' states, so its weight at the Fermi level can be too high.", "These states are calculated without spin–orbit coupling, which would split Ba 5p and Pt 5d."], "values": {"filled_shells": {"Ba 5p": {"electrons_per_atom": 5.9, "centre_eV": -13.86, "lower_mark_eV": -14.2, "upper_mark_eV": -13.2}, "Pt 5d": {"electrons_per_atom": 9.0, "centre_eV": -3.56, "lower_mark_eV": -5.2, "upper_mark_eV": -2.1}, "Ga 4s": {"electrons_per_atom": 1.3, "centre_eV": -6.2, "lower_mark_eV": -9.1, "upper_mark_eV": -1.5}, "Ga 4p": {"electrons_per_atom": 2.4, "centre_eV": -2.95, "lower_mark_eV": -8.1, "upper_mark_eV": -0.4}}, "states_at_the_fermi_level_per_eV_per_atom": 0.5, "mean_states_per_eV_per_atom_in_ranges_from_the_fermi_level": {"−1.5 to 0 eV": 0.5, "−0.3 to 0 eV": 0.48, "0 to 0.3 eV": 0.51, "0 to 1.5 eV": 0.4}, "shares_at_the_fermi_level_percent": {"Ga 4p": 50, "Ba 5d": 26, "Pt 5d": 13, "Ga 4s": 4, "the rest": 6}, "states_at_the_fermi_level_per_eV_per_atom_of_its_element": {"Ba 5d": 0.53, "Pt 5d": 0.26, "Ga 4s": 0.044, "Ga 4p": 0.5}}, "structure": {"cell": {"a": 4.223, "b": 12.153, "c": 7.405}, "sites": [["Ba", "4c", 0, 0.0469, 0.25], ["Pt", "4c", 0, 0.7768, 0.25], ["Ga", "8f", 0, 0.3212, 0.0595]], "relaxed_in": "r²SCAN", "starting_structure": "a calculated one from the Alexandria database"}, "ground_state": {"method": "r²SCAN", "program": "our DFT code", "energy_above_hull_meV_per_atom": 1, "magnetic_order": "none"}, "notes_on_the_results": {"notes": ["Within 1.5 eV of the Fermi level the density of states, per eV and atom and averaged over about 0.1 eV, is highest (0.55) at −0.85 eV. Within 1.5 eV of the Fermi level it is lowest (0.33) at +1.00 eV."]}, "run_times": {"this_property": ["Our DFT code, r²SCAN single point with density of states, 2 runs (8 atoms, 405 k-points, 2,601-point k-mesh for the density of states): 32 to 36 s each on 16 vCPUs (AMD EPYC).", "Of these, the runs added for the analysis of the shells (methods run: r²SCAN) used 8.5 vCPU-minutes.", "Of these, the runs added for the analysis of the Fermi level (methods run: r²SCAN) used 9.6 vCPU-minutes.", "A calculation may also rest on runs that weren't added for it."]}}